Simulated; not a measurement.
{"formula": "CaCrF5", "space_group": "P2_1/c", "property": "band gap", "method": {"name": "HSE06, without phonons or spin–orbit coupling", "program": "dft", "known_error": "In our tests on 44 magnetic insulators of 3d metals, HSE06 missed the measured gap, mostly an edge of absorption, by 0.7 eV on average, and was usually too wide."}, "notes": ["Excitations within a partly filled d shell can absorb light far below this gap.", "Coordinates of k are in the reciprocal axes of the conventional cell.", "The remaining notes are on the crystal's structure and ground state.", "r²SCAN+U can choose the wrong magnetic order, or give one to a crystal that really has none."], "caution": "The crystal's structure or ground state is in some doubt; see the notes after the results.", "structure": {"cell": {"a": 5.44, "b": 10.102, "c": 7.498, "beta": 109.72}, "sites": [["Ca", "4e", 0.0312, 0.0204, 0.2551], ["Cr", "4e", 0.3919, 0.2459, 0.5996], ["F", "4e", 0.105, 0.122, 0.5556], ["F", "4e", 0.1466, 0.1123, 0.004], ["F", "4e", 0.3266, 0.6399, 0.362], ["F", "4e", 0.3617, 0.2007, 0.3412], ["F", "4e", 0.3844, 0.603, 0.8074]], "relaxed_in": "r²SCAN+U (U = 1 eV on Cr)", "starting_structure": "a calculated one from the Alexandria database"}, "values": {"band_gap_eV": 4.76, "gap_type": "direct", "valence_top_at": "zone-boundary point k = (0.5, 0, 0)", "conduction_bottom_at": "zone-boundary point k = (0.5, 0, 0)", "least_direct_gap_eV": 4.76, "sizes_of_the_largest_moments_within_atomic_spheres_μB": {"Cr": 2.38}}, "ground_state": {"method": "r²SCAN+U", "program": "dft", "energy_above_hull_meV_per_atom": 9, "band_gap_eV": 3.01, "magnetic_order": "ferromagnetic", "kind_of_order_is_decided_in_this_method": false}, "notes_on_the_results": {"notes": ["Both edges belong to the majority spin.", "The remaining notes are on the crystal's structure and ground state.", "The magnetic order is undecided, since the lowest states are too close to rank with confidence.", "The gap depends on the order: in r²SCAN+U and on the same k-points, another state, with opposed spins and no net moment, has a gap that is 0.46 eV wider."]}, "run_times": {"this_property": ["HSE06 single point with band energies (28 atoms, 12 k-points, bands at 6 k-points, spin-polarised): 48 s on 16 vCPUs (AMD EPYC)."]}}